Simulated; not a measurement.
{"formula": "Sr2VMoO6", "space_group": "Cmme", "property": "altermagnetism and spin splitting", "method": {"name": "r²SCAN+U (U = 1 eV on V and 2.7 eV on Mo)", "program": "our DFT code", "known_error": "Its classing of a given order agreed with a second analysis for all 137 antiferromagnets in our tests, so it is as sure as the calculated order and structure."}, "notes": ["The remaining notes are on the crystal's structure and ground state.", "In r²SCAN+U, our DFT code puts Mo₂O₃, of which our lists have no measured sample, 0.2 eV per Mo below a mixture of Mo and MoO₂, with the metal at its fitted energy. VASP, whose U acts on other orbitals, puts it 0.1 eV above. So the energy of a reaction in which trivalent Mo changes its valence is unsure by a few tenths of an eV per Mo, which can bear on the energy above the hull.", "The gap in r²SCAN+U may be too narrow, but a U on Mo or W can also open a gap in a crystal that is really a metal.", "r²SCAN+U can choose the wrong magnetic order, or give one to a crystal that really has none.", "A U can give moments to a compound with one d electron that really has none, as it does the metal SrVO₃, and VO₂, whose ions really pair.", "With a U, an order of the d orbitals can distort a crystal far more than it really does."], "caution": "The crystal's structure or ground state is in some doubt; see the notes after the results.", "structure": {"cell": {"a": 7.884, "b": 7.928, "c": 7.79}, "sites": [["Sr", "8n", 0.2499, 0.25, 0.2309], ["V", "4c", 0, 0, 0], ["Mo", "4d", 0, 0, 0.5], ["O", "4a", 0.25, 0, 0], ["O", "4b", 0.25, 0, 0.5], ["O", "4g", 0, 0.25, 0.5328], ["O", "4g", 0, 0.25, 0.9793], ["O", "8m", 0, 0.0237, 0.2395]], "relaxed_in": "r²SCAN+U (U = 1 eV on V and 2.7 eV on Mo)", "starting_structure": "a calculated one from the Materials Project"}, "values": {"is_altermagnet": false, "largest_spin_moment_within_a_sphere_μB": 0.97, "best_other_order_less_best_altermagnet_meV_per_magnetic_atom": -17}, "ground_state": {"method": "r²SCAN+U", "program": "our DFT code", "energy_above_hull_meV_per_atom": 19, "magnetic_order": "antiferromagnetic"}, "notes_on_the_results": {"notes": ["In the calculated order, spins are parallel out to 3.94 Å, and opposed in all of the Mo–Mo pairs at 3.96 Å and in all of the V–V pairs at 3.96 Å. The real crystal's pattern can be another.", "It isn't an altermagnet, since a translation takes one spin's atoms to the other's, which makes the two spins' bands the same at every k-point. Of the orders that were searched, the best altermagnet lies 17 meV per V or Mo atom higher. That compares the best order of each sort on the structure and k-points of the search's rougher runs, and so leaves out what each gains by relaxing.", "The remaining notes are on the crystal's structure and ground state.", "The crystal's relaxation began in space group Pmna with 20 atoms in the primitive cell, and didn't keep that symmetry.", "Another structure of this formula, one built by analogy with a form of Sr₂MnMoO₆, in space group I4/m, lies 12 meV per atom below the crystal.", "The lowest calculated mixture of competing phases rests on the fitted energy of Mo, with which that metal's compounds are usually off by 0.1 eV for each of its atoms, and seldom by over 0.3. Alloys and other metal-rich compounds of Mo are left out in r²SCAN+U, and one of them might lower the mixture."]}}